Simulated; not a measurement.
{"series": "insertion in a surface bond, as the face changes (reaction: SiH₂(g) + H* → SiH₃*; crystal: 4H-SiC; cover of the other sites: H)", "what_changes": "the face", "about": "These values are gathered from the members' own records, and the series may have further members that aren't given here. A pair of members is compared in the methods that have both. The methods disagree on it if two put it in opposite orders, each by more than any stated margin, and it's otherwise too close to tell if one is within that margin. Signs are counted likewise. A percentage is null where the mean size is within the margin. Agreement between methods doesn't show that they're right.", "quantities": [{"quantity": "the barrier from the lowest earlier minimum on the surface to the saddle, in eV", "methods_and_checks": ["Plane-wave PAW DFT on slabs in the DFT code, with no zero-point terms. A learned potential proposed the structures, r²SCAN+rVV10 converged them, and any other method is a single point on those. This sort of step hasn't been checked against measurements. Where 17 of our saddles' energies from the gas were set against experiments, mostly for small molecules on silicon and metals, r²SCAN+rVV10 was off by 0.38 eV on average (70% of their mean size), and too low in 16. On the same structures the error was 0.30 eV (55%) in rev-vdW-DF2, 0.28 eV (51%) in RPBE. RPBE has no dispersion term, so can put a state that dispersion binds, as it does a large adsorbed molecule, far too high. The methods' agreement is therefore also counted without it. A value “on a cluster” is a hybrid's on the slab, corrected to the named method on a cluster that is cut from it, and so isn't independent of that hybrid's."], "members": [{"member": "(000-1) with bilayer steps, at a surface Si atom at a step's edge", "note": "Its own record lists a doubt.", "r²SCAN+rVV10": 0.18, "CCSD(T) on a cluster": 0.3, "HSE06-D3(BJ)": 0.23, "rev-vdW-DF2": 0.23, "RPBE": 0.24, "ωB97M-V": 0.33}, {"member": "(000-1), at a surface C atom", "note": "Its own record lists a doubt.", "r²SCAN+rVV10": 0.43, "CCSD(T) on a cluster": 0.6, "HSE06-D3(BJ)": 0.53, "rev-vdW-DF2": 0.5, "RPBE": 0.62, "ωB97M-V": 0.68}, {"member": "(0001) with bilayer steps, at a surface C atom at a step's edge", "note": "Its own record lists a doubt.", "r²SCAN+rVV10": 0.6, "CCSD(T) on a cluster": 0.84, "HSE06-D3(BJ)": 0.72, "rev-vdW-DF2": 0.64, "RPBE": 0.73, "ωB97M-V": 0.97}, {"member": "(0001), at a surface Si atom", "note": "A path with no barrier was found."}, {"member": "(11-20), at a surface Si atom", "note": "Its own record lists a doubt.", "r²SCAN+rVV10": 0.05, "CCSD(T) on a cluster": 0.14, "HSE06-D3(BJ)": 0.09, "rev-vdW-DF2": 0.09, "RPBE": 0.11, "ωB97M-V": 0.17}], "agreement": {"margin": 0.03, "all methods but CCSD(T) on a cluster and RPBE": {"on_each_member's_sign": {"agree": 4, "disagree": 0}, "on_each_pair's_order": {"agree": 6, "disagree": 0}}, "all methods": {"on_each_member's_sign": {"agree": 4, "disagree": 0}, "on_each_pair's_order": {"agree": 6, "disagree": 0}}, "HSE06-D3(BJ) against r²SCAN+rVV10": {"on_each_member's_sign": {"agree": 4, "disagree": 0}, "on_each_pair's_order": {"agree": 6, "disagree": 0}, "mean_difference": 0.0775, "mean_absolute_difference_as_percent_of_the_mean_size": 24.6, "mean_absolute_difference_in_changes_between_members_as_percent_of_their_mean_size": 15.3}, "rev-vdW-DF2 against r²SCAN+rVV10": {"on_each_member's_sign": {"agree": 4, "disagree": 0}, "on_each_pair's_order": {"agree": 6, "disagree": 0}, "mean_difference": 0.05, "mean_absolute_difference_as_percent_of_the_mean_size": 15.9, "mean_absolute_difference_in_changes_between_members_as_percent_of_their_mean_size": 5.3}, "ωB97M-V against r²SCAN+rVV10": {"on_each_member's_sign": {"agree": 4, "disagree": 0}, "on_each_pair's_order": {"agree": 6, "disagree": 0}, "mean_difference": 0.223, "mean_absolute_difference_as_percent_of_the_mean_size": 70.6, "mean_absolute_difference_in_changes_between_members_as_percent_of_their_mean_size": 44.7}, "CCSD(T) on a cluster against r²SCAN+rVV10": {"on_each_member's_sign": {"agree": 4, "disagree": 0}, "on_each_pair's_order": {"agree": 6, "disagree": 0}, "mean_difference": 0.155, "mean_absolute_difference_as_percent_of_the_mean_size": 49.2, "mean_absolute_difference_in_changes_between_members_as_percent_of_their_mean_size": 26.3}, "RPBE against r²SCAN+rVV10": {"on_each_member's_sign": {"agree": 4, "disagree": 0}, "on_each_pair's_order": {"agree": 6, "disagree": 0}, "mean_difference": 0.11, "mean_absolute_difference_as_percent_of_the_mean_size": 34.9, "mean_absolute_difference_in_changes_between_members_as_percent_of_their_mean_size": 24.2}}}, {"quantity": "the largest rise on the whole way from the reactants to the products, any desorption included, in eV", "methods_and_checks": ["Plane-wave PAW DFT on slabs in the DFT code, with no zero-point terms. A learned potential proposed the structures, r²SCAN+rVV10 converged them, and any other method is a single point on those. This sort of step hasn't been checked against measurements. Where 17 of our saddles' energies from the gas were set against experiments, mostly for small molecules on silicon and metals, r²SCAN+rVV10 was off by 0.38 eV on average (70% of their mean size), and too low in 16. On the same structures the error was 0.30 eV (55%) in rev-vdW-DF2, 0.28 eV (51%) in RPBE. RPBE has no dispersion term, so can put a state that dispersion binds, as it does a large adsorbed molecule, far too high. The methods' agreement is therefore also counted without it. A value “on a cluster” is a hybrid's on the slab, corrected to the named method on a cluster that is cut from it, and so isn't independent of that hybrid's."], "members": [{"member": "(000-1) with bilayer steps, at a surface Si atom at a step's edge", "note": "Its own record lists a doubt.", "r²SCAN+rVV10": 0.18, "CCSD(T) on a cluster": 0.3, "HSE06-D3(BJ)": 0.23, "rev-vdW-DF2": 0.23, "RPBE": 0.24, "ωB97M-V": 0.33}, {"member": "(000-1), at a surface C atom", "note": "Its own record lists a doubt.", "r²SCAN+rVV10": 0.43, "CCSD(T) on a cluster": 0.6, "HSE06-D3(BJ)": 0.53, "rev-vdW-DF2": 0.5, "RPBE": 0.62, "ωB97M-V": 0.68}, {"member": "(0001) with bilayer steps, at a surface C atom at a step's edge", "note": "Its own record lists a doubt.", "r²SCAN+rVV10": 0.6, "CCSD(T) on a cluster": 0.84, "HSE06-D3(BJ)": 0.72, "rev-vdW-DF2": 0.64, "RPBE": 0.9, "ωB97M-V": 0.97}, {"member": "(0001), at a surface Si atom", "note": "No saddle was found. Its own record lists a doubt.", "r²SCAN+rVV10": 0.0}, {"member": "(11-20), at a surface Si atom", "note": "Its own record lists a doubt.", "r²SCAN+rVV10": 0.05, "CCSD(T) on a cluster": 0.14, "HSE06-D3(BJ)": 0.09, "rev-vdW-DF2": 0.09, "RPBE": 0.11, "ωB97M-V": 0.17}], "agreement": {"margin": 0.03, "all methods but CCSD(T) on a cluster and RPBE": {"on_each_member's_sign": {"agree": 4, "disagree": 0}, "on_each_pair's_order": {"agree": 6, "disagree": 0}}, "all methods": {"on_each_member's_sign": {"agree": 4, "disagree": 0}, "on_each_pair's_order": {"agree": 6, "disagree": 0}}, "HSE06-D3(BJ) against r²SCAN+rVV10": {"on_each_member's_sign": {"agree": 4, "disagree": 0}, "on_each_pair's_order": {"agree": 6, "disagree": 0}, "mean_difference": 0.0775, "mean_absolute_difference_as_percent_of_the_mean_size": 24.6, "mean_absolute_difference_in_changes_between_members_as_percent_of_their_mean_size": 15.3}, "rev-vdW-DF2 against r²SCAN+rVV10": {"on_each_member's_sign": {"agree": 4, "disagree": 0}, "on_each_pair's_order": {"agree": 6, "disagree": 0}, "mean_difference": 0.05, "mean_absolute_difference_as_percent_of_the_mean_size": 15.9, "mean_absolute_difference_in_changes_between_members_as_percent_of_their_mean_size": 5.3}, "ωB97M-V against r²SCAN+rVV10": {"on_each_member's_sign": {"agree": 4, "disagree": 0}, "on_each_pair's_order": {"agree": 6, "disagree": 0}, "mean_difference": 0.223, "mean_absolute_difference_as_percent_of_the_mean_size": 70.6, "mean_absolute_difference_in_changes_between_members_as_percent_of_their_mean_size": 44.7}, "CCSD(T) on a cluster against r²SCAN+rVV10": {"on_each_member's_sign": {"agree": 4, "disagree": 0}, "on_each_pair's_order": {"agree": 6, "disagree": 0}, "mean_difference": 0.155, "mean_absolute_difference_as_percent_of_the_mean_size": 49.2, "mean_absolute_difference_in_changes_between_members_as_percent_of_their_mean_size": 26.3}, "RPBE against r²SCAN+rVV10": {"on_each_member's_sign": {"agree": 4, "disagree": 0}, "on_each_pair's_order": {"agree": 6, "disagree": 0}, "mean_difference": 0.153, "mean_absolute_difference_as_percent_of_the_mean_size": 48.4, "mean_absolute_difference_in_changes_between_members_as_percent_of_their_mean_size": 44.7}}}, {"quantity": "the saddle's energy from the gas, in eV", "methods_and_checks": ["Plane-wave PAW DFT on slabs in the DFT code, with no zero-point terms. A learned potential proposed the structures, r²SCAN+rVV10 converged them, and any other method is a single point on those. This sort of step hasn't been checked against measurements. Where 17 of our saddles' energies from the gas were set against experiments, mostly for small molecules on silicon and metals, r²SCAN+rVV10 was off by 0.38 eV on average (70% of their mean size), and too low in 16. On the same structures the error was 0.30 eV (55%) in rev-vdW-DF2, 0.28 eV (51%) in RPBE. RPBE has no dispersion term, so can put a state that dispersion binds, as it does a large adsorbed molecule, far too high. The methods' agreement is therefore also counted without it. A value “on a cluster” is a hybrid's on the slab, corrected to the named method on a cluster that is cut from it, and so isn't independent of that hybrid's."], "members": [{"member": "(000-1) with bilayer steps, at a surface Si atom at a step's edge", "note": "Its own record lists a doubt.", "r²SCAN+rVV10": -0.99, "CCSD(T) on a cluster": -0.63, "HSE06-D3(BJ)": -1.05, "rev-vdW-DF2": -0.84, "RPBE": -0.4, "ωB97M-V": -0.65}, {"member": "(000-1), at a surface C atom", "note": "Its own record lists a doubt.", "r²SCAN+rVV10": -0.06, "CCSD(T) on a cluster": 0.26, "HSE06-D3(BJ)": -0.06, "rev-vdW-DF2": 0.02, "RPBE": 0.58, "ωB97M-V": 0.33}, {"member": "(0001) with bilayer steps, at a surface C atom at a step's edge", "note": "Its own record lists a doubt.", "r²SCAN+rVV10": 0.31, "CCSD(T) on a cluster": 0.6, "HSE06-D3(BJ)": 0.29, "rev-vdW-DF2": 0.34, "RPBE": 0.9, "ωB97M-V": 0.71}, {"member": "(0001), at a surface Si atom", "note": "A path with no barrier was found."}, {"member": "(11-20), at a surface Si atom", "note": "Its own record lists a doubt.", "r²SCAN+rVV10": -1.02, "CCSD(T) on a cluster": -0.66, "HSE06-D3(BJ)": -1.08, "rev-vdW-DF2": -0.87, "RPBE": -0.4, "ωB97M-V": -0.68}], "agreement": {"margin": 0.03, "all methods but CCSD(T) on a cluster and RPBE": {"on_each_member's_sign": {"agree": 3, "disagree": 1}, "on_each_pair's_order": {"agree": 5, "disagree": 0, "too_close_to_tell": 1}}, "all methods": {"on_each_member's_sign": {"agree": 3, "disagree": 1}, "on_each_pair's_order": {"agree": 5, "disagree": 0, "too_close_to_tell": 1}}, "HSE06-D3(BJ) against r²SCAN+rVV10": {"on_each_member's_sign": {"agree": 4, "disagree": 0}, "on_each_pair's_order": {"agree": 5, "disagree": 0, "too_close_to_tell": 1}, "mean_difference": -0.035, "mean_absolute_difference_as_percent_of_the_mean_size": 5.9, "mean_absolute_difference_in_changes_between_members_as_percent_of_their_mean_size": 4.5}, "rev-vdW-DF2 against r²SCAN+rVV10": {"on_each_member's_sign": {"agree": 3, "disagree": 0, "too_close_to_tell": 1}, "on_each_pair's_order": {"agree": 5, "disagree": 0, "too_close_to_tell": 1}, "mean_difference": 0.103, "mean_absolute_difference_as_percent_of_the_mean_size": 17.2, "mean_absolute_difference_in_changes_between_members_as_percent_of_their_mean_size": 8.7}, "ωB97M-V against r²SCAN+rVV10": {"on_each_member's_sign": {"agree": 3, "disagree": 1}, "on_each_pair's_order": {"agree": 5, "disagree": 0, "too_close_to_tell": 1}, "mean_difference": 0.367, "mean_absolute_difference_as_percent_of_the_mean_size": 61.8, "mean_absolute_difference_in_changes_between_members_as_percent_of_their_mean_size": 4.7}, "CCSD(T) on a cluster against r²SCAN+rVV10": {"on_each_member's_sign": {"agree": 3, "disagree": 1}, "on_each_pair's_order": {"agree": 5, "disagree": 0, "too_close_to_tell": 1}, "mean_difference": 0.333, "mean_absolute_difference_as_percent_of_the_mean_size": 55.9, "mean_absolute_difference_in_changes_between_members_as_percent_of_their_mean_size": 5.1}, "RPBE against r²SCAN+rVV10": {"on_each_member's_sign": {"agree": 3, "disagree": 1}, "on_each_pair's_order": {"agree": 5, "disagree": 0, "too_close_to_tell": 1}, "mean_difference": 0.61, "mean_absolute_difference_as_percent_of_the_mean_size": 102.5, "mean_absolute_difference_in_changes_between_members_as_percent_of_their_mean_size": 3.7}}}, {"quantity": "the adsorption energy, in eV", "methods_and_checks": ["Plane-wave PAW DFT on slabs in the DFT code, with no zero-point terms. A learned potential proposed the structures, r²SCAN+rVV10 converged them, and any other method is a single point on those. This sort of step hasn't been checked against measurements. Where 17 of our saddles' energies from the gas were set against experiments, mostly for small molecules on silicon and metals, r²SCAN+rVV10 was off by 0.38 eV on average (70% of their mean size), and too low in 16. On the same structures the error was 0.30 eV (55%) in rev-vdW-DF2, 0.28 eV (51%) in RPBE. RPBE has no dispersion term, so can put a state that dispersion binds, as it does a large adsorbed molecule, far too high. The methods' agreement is therefore also counted without it. A value “on a cluster” is a hybrid's on the slab, corrected to the named method on a cluster that is cut from it, and so isn't independent of that hybrid's."], "members": [{"member": "(000-1) with bilayer steps, at a surface Si atom at a step's edge", "note": "Its own record lists a doubt.", "r²SCAN+rVV10": -1.17, "CCSD(T) on a cluster": -0.92, "HSE06-D3(BJ)": -1.28, "rev-vdW-DF2": -1.07, "RPBE": -0.64, "ωB97M-V": -0.97}, {"member": "(000-1), at a surface C atom", "note": "Its own record lists a doubt.", "r²SCAN+rVV10": -0.49, "CCSD(T) on a cluster": -0.35, "HSE06-D3(BJ)": -0.59, "rev-vdW-DF2": -0.48, "RPBE": -0.04, "ωB97M-V": -0.35}, {"member": "(0001) with bilayer steps, at a surface C atom at a step's edge", "note": "Its own record lists a doubt.", "r²SCAN+rVV10": -0.29, "CCSD(T) on a cluster": -0.24, "HSE06-D3(BJ)": -0.43, "rev-vdW-DF2": -0.3, "RPBE": 0.18, "ωB97M-V": -0.26}, {"member": "(11-20), at a surface Si atom", "note": "Its own record lists a doubt.", "r²SCAN+rVV10": -1.06, "CCSD(T) on a cluster": -0.8, "HSE06-D3(BJ)": -1.16, "rev-vdW-DF2": -0.95, "RPBE": -0.51, "ωB97M-V": -0.86}], "agreement": {"margin": 0.03, "all methods but CCSD(T) on a cluster and RPBE": {"on_each_member's_sign": {"agree": 4, "disagree": 0}, "on_each_pair's_order": {"agree": 6, "disagree": 0}}, "all methods": {"on_each_member's_sign": {"agree": 3, "disagree": 1}, "on_each_pair's_order": {"agree": 6, "disagree": 0}}, "HSE06-D3(BJ) against r²SCAN+rVV10": {"on_each_member's_sign": {"agree": 4, "disagree": 0}, "on_each_pair's_order": {"agree": 6, "disagree": 0}, "mean_difference": -0.112, "mean_absolute_difference_as_percent_of_the_mean_size": 15.0, "mean_absolute_difference_in_changes_between_members_as_percent_of_their_mean_size": 4.0}, "rev-vdW-DF2 against r²SCAN+rVV10": {"on_each_member's_sign": {"agree": 4, "disagree": 0}, "on_each_pair's_order": {"agree": 6, "disagree": 0}, "mean_difference": 0.0525, "mean_absolute_difference_as_percent_of_the_mean_size": 7.6, "mean_absolute_difference_in_changes_between_members_as_percent_of_their_mean_size": 14.0}, "ωB97M-V against r²SCAN+rVV10": {"on_each_member's_sign": {"agree": 4, "disagree": 0}, "on_each_pair's_order": {"agree": 6, "disagree": 0}, "mean_difference": 0.143, "mean_absolute_difference_as_percent_of_the_mean_size": 18.9, "mean_absolute_difference_in_changes_between_members_as_percent_of_their_mean_size": 17.8}, "CCSD(T) on a cluster against r²SCAN+rVV10": {"on_each_member's_sign": {"agree": 4, "disagree": 0}, "on_each_pair's_order": {"agree": 6, "disagree": 0}, "mean_difference": 0.175, "mean_absolute_difference_as_percent_of_the_mean_size": 23.3, "mean_absolute_difference_in_changes_between_members_as_percent_of_their_mean_size": 23.1}, "RPBE against r²SCAN+rVV10": {"on_each_member's_sign": {"agree": 3, "disagree": 1}, "on_each_pair's_order": {"agree": 6, "disagree": 0}, "mean_difference": 0.5, "mean_absolute_difference_as_percent_of_the_mean_size": 66.4, "mean_absolute_difference_in_changes_between_members_as_percent_of_their_mean_size": 11.2}}}, {"quantity": "the reaction energy, in eV", "methods_and_checks": ["Plane-wave PAW DFT on slabs in the DFT code, with no zero-point terms. A learned potential proposed the structures, r²SCAN+rVV10 converged them, and any other method is a single point on those. This sort of step hasn't been checked against measurements. Where 17 of our saddles' energies from the gas were set against experiments, mostly for small molecules on silicon and metals, r²SCAN+rVV10 was off by 0.38 eV on average (70% of their mean size), and too low in 16. On the same structures the error was 0.30 eV (55%) in rev-vdW-DF2, 0.28 eV (51%) in RPBE. RPBE has no dispersion term, so can put a state that dispersion binds, as it does a large adsorbed molecule, far too high. The methods' agreement is therefore also counted without it. A value “on a cluster” is a hybrid's on the slab, corrected to the named method on a cluster that is cut from it, and so isn't independent of that hybrid's."], "members": [{"member": "(000-1) with bilayer steps, at a surface Si atom at a step's edge", "note": "Its own record lists a doubt.", "r²SCAN+rVV10": -2.6, "CCSD(T) on a cluster": -2.38, "HSE06-D3(BJ)": -2.69, "rev-vdW-DF2": -2.38, "RPBE": -1.96, "ωB97M-V": -2.33}, {"member": "(000-1), at a surface C atom", "note": "Its own record lists a doubt.", "r²SCAN+rVV10": -3.01, "CCSD(T) on a cluster": -2.85, "HSE06-D3(BJ)": -3.08, "rev-vdW-DF2": -2.75, "RPBE": -2.21, "ωB97M-V": -2.82}, {"member": "(0001) with bilayer steps, at a surface C atom at a step's edge", "note": "Its own record lists a doubt.", "r²SCAN+rVV10": -2.43, "CCSD(T) on a cluster": -2.27, "HSE06-D3(BJ)": -2.53, "rev-vdW-DF2": -2.19, "RPBE": -1.64, "ωB97M-V": -2.25}, {"member": "(0001), at a surface Si atom", "note": "Its own record lists a doubt.", "r²SCAN+rVV10": -2.65, "HSE06-D3(BJ)": -2.76, "rev-vdW-DF2": -2.43, "RPBE": -2.01, "ωB97M-V": -2.4}, {"member": "(11-20), at a surface Si atom", "note": "Its own record lists a doubt.", "r²SCAN+rVV10": -2.64, "CCSD(T) on a cluster": -2.41, "HSE06-D3(BJ)": -2.73, "rev-vdW-DF2": -2.42, "RPBE": -2.0, "ωB97M-V": -2.36}], "agreement": {"margin": 0.03, "all methods but CCSD(T) on a cluster and RPBE": {"on_each_member's_sign": {"agree": 5, "disagree": 0}, "on_each_pair's_order": {"agree": 8, "disagree": 0, "too_close_to_tell": 2}}, "all methods": {"on_each_member's_sign": {"agree": 5, "disagree": 0}, "on_each_pair's_order": {"agree": 8, "disagree": 0, "too_close_to_tell": 2}}, "HSE06-D3(BJ) against r²SCAN+rVV10": {"on_each_member's_sign": {"agree": 5, "disagree": 0}, "on_each_pair's_order": {"agree": 9, "disagree": 0, "too_close_to_tell": 1}, "mean_difference": -0.092, "mean_absolute_difference_as_percent_of_the_mean_size": 3.5, "mean_absolute_difference_in_changes_between_members_as_percent_of_their_mean_size": 7.4}, "rev-vdW-DF2 against r²SCAN+rVV10": {"on_each_member's_sign": {"agree": 5, "disagree": 0}, "on_each_pair's_order": {"agree": 9, "disagree": 0, "too_close_to_tell": 1}, "mean_difference": 0.232, "mean_absolute_difference_as_percent_of_the_mean_size": 8.7, "mean_absolute_difference_in_changes_between_members_as_percent_of_their_mean_size": 8.3}, "ωB97M-V against r²SCAN+rVV10": {"on_each_member's_sign": {"agree": 5, "disagree": 0}, "on_each_pair's_order": {"agree": 8, "disagree": 0, "too_close_to_tell": 2}, "mean_difference": 0.234, "mean_absolute_difference_as_percent_of_the_mean_size": 8.8, "mean_absolute_difference_in_changes_between_members_as_percent_of_their_mean_size": 23.1}, "RPBE against r²SCAN+rVV10": {"on_each_member's_sign": {"agree": 5, "disagree": 0}, "on_each_pair's_order": {"agree": 9, "disagree": 0, "too_close_to_tell": 1}, "mean_difference": 0.702, "mean_absolute_difference_as_percent_of_the_mean_size": 26.3, "mean_absolute_difference_in_changes_between_members_as_percent_of_their_mean_size": 38.8}, "CCSD(T) on a cluster against r²SCAN+rVV10": {"on_each_member's_sign": {"agree": 4, "disagree": 0}, "on_each_pair's_order": {"agree": 5, "disagree": 0, "too_close_to_tell": 1}, "mean_difference": 0.193, "mean_absolute_difference_as_percent_of_the_mean_size": 7.2, "mean_absolute_difference_in_changes_between_members_as_percent_of_their_mean_size": 15.2}}}]}